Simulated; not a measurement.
{"formula": "Bi2TeS2", "space_group": "R3m", "property": "surface energy and band edges", "of": {"face": "(0 0 0 1)", "terminations": ["S, with Bi at 1.38 Å beneath it as cut", "Te, with Bi at 1.82 Å beneath it as cut"]}, "method": {"name": "r²SCAN+rVV10 on a slab", "program": "dft"}, "notes": ["The cut breaks no bond between nearest neighbours.", "The slab's two sides differ, so its energy and stress are their means, and any pair of numbers is in the order of the terminations.", "The slab is bare and stoichiometric. A learned potential (PET-OMat) chose its cut.", "The values leave out spin–orbit coupling.", "The remaining notes are on the crystal's structure and ground state.", "The ground state's two gaps alone don't show whether spin–orbit coupling has inverted the bands.", "Without spin–orbit coupling, the gap in r²SCAN+rVV10 of a compound of Pb, Bi or Po can be far wider than the real one, as it is in PbTe and Bi₂Te₃.", "With spin–orbit coupling a gap in r²SCAN+rVV10 is usually too narrow, unless the bands are inverted, so it needn't be nearer the real one than the gap without."], "caution": "Some of these results are doubtful; see the notes after them.", "structure": {"cell": {"a": 4.135, "c": 29.173}, "sites": [["Bi", "3a", 0, 0, 0], ["Bi", "3a", 0, 0, 0.2097], ["Te", "3a", 0, 0, 0.3957], ["S", "3a", 0, 0, 0.6035], ["S", "3a", 0, 0, 0.829]], "relaxed_in": "r²SCAN+rVV10", "starting_structure": "a calculated one, made by putting other elements into a structure from the Materials Project or the Crystallography Open Database and relaxing it with the learned potential PET-OMat", "slab": {"atoms": 15, "thickness_A": 29.2, "surface_cell": {"a": 4.13, "b": 4.13, "gamma": 120.0}}}, "values": {"mean_surface_energy_J_per_m2": null, "ionisation_energy_eV": null, "electron_affinity_eV": null}, "ground_state": {"method": "r²SCAN+rVV10", "program": "dft", "energy_above_hull_meV_per_atom": 21, "magnetic_order": "none"}, "notes_on_the_results": {"notes": ["As cut, the slab seems to have an electric field inside, from a polar cut or from charge that passes between its sides, and it wasn't relaxed. Another termination of this face needn't have one. Such a field tilts a slab's levels, and makes its energy depend on its thickness. So its figures are unreliable, and none is given as a value."], "on_the_method": {"known_error": "None applies, since it gives no value."}}, "run_times": {"this_property": ["The learned potential PET-OMat, first guess at the structure, which DFT may not use (5 atoms): 8 s on 4 vCPUs (AMD EPYC).", "The learned potential PET-OMat, screening and relaxations of candidate slabs (at most 128 atoms, 14 faces): 2.3 min on 16 vCPUs (AMD EPYC).", "r²SCAN+rVV10 single point, 3 runs: from 14 s (5 atoms, 196 k-points) to 75 s (5 atoms, 1,372 k-points) on 4 vCPUs (Intel Xeon), summing to 2.0 min.", "r²SCAN+rVV10 single point (15 atoms, 196 k-points, cell with vacuum): 20 s on 16 vCPUs (Intel Xeon).", "r²SCAN+rVV10 single point with band energies (5 atoms, 121 k-points, bands at 1 k-point): 8 s on 4 vCPUs (Intel Xeon).", "HSE06 single point with band energies (5 atoms, 121 k-points, bands at 4 k-points): 32 s on 16 vCPUs (Intel Xeon).", "Together these used 60 vCPU-minutes."]}}